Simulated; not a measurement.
{"material": "amorphous Si₀.₉Zn₀.₁O₁.₉ on GaN", "family": "amorphous insulators on GaN and silicon carbide", "design": {"channel": "GaN", "host": "Si", "guest": "Zn", "share": 0.1, "nitrogen": 0}, "what": "one periodic stack of amorphous Si₀.₉Zn₀.₁O₁.₉ and GaN(0001), with two interfaces", "formula": "Ga120Zn4H18N120O89Si38", "method": "Quenched from the melt with the learned potential PET-MAD, and partly relaxed in r²SCAN with the channel's inner planes held. The barriers use this stack's line-up, HSE06 edges for the channel, and dielectric-dependent PBE0 edges for the vibrating glass. The channel is two mirrored halves, whose backs are capped with hydrogen and face each other across a gap.", "check_against_measurements": {"summary": "Barriers for holes were compared with 18 photoemission values from three groups, mostly of simple oxides on GaN. A change of insulator within one group's values was 0.63 eV off, against 1.03 eV for predicting no change, but among the metal oxides alone it was hardly better than predicting no change. Barriers for electrons failed the same check (1.6 eV off, no better than no change), and oxynitrides, the interface's own dipole and the other properties are unchecked.", "properties": {"barrier for holes": {"bar": "missed, with an error in a change of 0.63 eV, where 0.5 was allowed and predicting no change gives 1.03", "least_change_taken_as_resolved": "0.65 eV"}}, "failed": {"barrier for electrons": "an error in a change of 1.63 eV, against a bar of 0.50 and 1.60 for predicting no change"}}, "known_limit": "Against 12 measured cases on GaN and SiC, ten of this method's conduction edges were within about 0.8 eV, as often high as low. MgO's was about 3 eV too low, and that of an oxide of Al and Ti 1.5 eV too high. So a change in the barrier for electrons between insulators was no better than predicting none.", "caveats": ["By our own rule, a cell is partly crystallised if its cations' strongest Bragg peak is over half a perfect crystal's. Glassy ones have 0.15 to 0.4 of it, and some lie between.", "The hybrid's gaps of these glasses can miss those of real films by about 2 eV either way. Silica's is 9.9 eV against a measured 8.9 (Afanas'ev and Stesmans, 2000), and MgO's barriers on GaN are 2.3 eV for holes and 0.1 for electrons, against a measured 1.2 and 2.8 (Supardan and colleagues, 2019)."], "against_photoemission": "This very pair wasn't compared. In the check's SiO₂ on GaN, the barrier for holes is within 0.1 eV of the median of 2 series of measurements (whose values span 1.2 eV). This design may miss by another amount.", "quench_ps": 13.8, "partly_crystallised": false, "strongest_bragg_peak_of_the_cations": 0.272, "barriers_ev": {"electrons": 3.62, "holes": 2.128}, "r2scan_gap_at_one_k_point_ev": 1.649, "largest_force_left_ev_angstrom": 0.078, "structure_from_learned_potential": {"lattice_angstrom": [[9.567, 5.524, 0.0], [-9.567, 5.524, 0.0], [0.0, 0.0, 47.968]], "sites_fractional": [["Ga", 0.0047, 0.4996, 0.5833], ["Ga", 0.1642, 0.8289, 0.5875], ["Ga", 0.9994, 0.9964, 0.5846], ["Ga", 0.165, 0.3303, 0.5862], ["Ga", 0.3348, 0.6669, 0.5808], ["Ga", 0.3337, 0.1721, 0.5872], ["Ga", 0.5004, 0.5028, 0.5834], ["Ga", 0.6689, 0.8342, 0.5821], ["Ga", 0.496, 0.9987, 0.5841], ["Ga", 0.6655, 0.3374, 0.5833], ["Ga", 0.8343, 0.6667, 0.5855], ["Ga", 0.8238, 0.1675, 0.5873], ["N", 0.1697, 0.67, 0.5701], ["N", 0.329, 0.0006, 0.574], ["N", 0.1659, 0.1644, 0.5719], ["N", 0.331, 0.4988, 0.5713], ["N", 0.4993, 0.8353, 0.5701], ["N", 0.4967, 0.3334, 0.5705], ["N", 0.6699, 0.6692, 0.5702], ["N", 0.8348, 0.0061, 0.5724], ["N", 0.66, 0.1661, 0.5714], ["N", 0.8373, 0.4997, 0.5713], ["N", 0.0012, 0.8293, 0.5718], ["N", 0.996, 0.3264, 0.5725], ["Ga", 0.1666, 0.6679, 0.5301], ["Ga", 0.3318, 0.0001, 0.5319], ["Ga", 0.1671, 0.1664, 0.5314], ["Ga", 0.3328, 0.4989, 0.5305], ["Ga", 0.5001, 0.8341, 0.5298], ["Ga", 0.4988, 0.3325, 0.5305], ["Ga", 0.6676, 0.6668, 0.5302], ["Ga", 0.8346, 0.0022, 0.5312], ["Ga", 0.6664, 0.1667, 0.5308], ["Ga", 0.834, 0.5004, 0.5307], ["Ga", 0.0003, 0.8323, 0.5312], ["Ga", 0.9993, 0.3314, 0.5314], ["N", 0.0, 0.5, 0.5174], ["N", 0.1667, 0.8333, 0.5174], ["N", 0.0, 0.0, 0.5174], ["N", 0.1667, 0.3333, 0.5174], ["N", 0.3333, 0.6667, 0.5174], ["N", 0.3333, 0.1667, 0.5174], ["N", 0.5, 0.5, 0.5174], ["N", 0.6667, 0.8333, 0.5174], ["N", 0.5, 0.0, 0.5174], ["N", 0.6667, 0.3333, 0.5174], ["N", 0.8333, 0.6667, 0.5174], ["N", 0.8333, 0.1667, 0.5174], ["Ga", 0.0, 0.5, 0.4766], ["Ga", 0.1667, 0.8333, 0.4766], ["Ga", 0.0, 0.0, 0.4766], ["Ga", 0.1667, 0.3333, 0.4766], ["Ga", 0.3333, 0.6667, 0.4766], ["Ga", 0.3333, 0.1667, 0.4766], ["Ga", 0.5, 0.5, 0.4766], ["Ga", 0.6667, 0.8333, 0.4766], ["Ga", 0.5, 0.0, 0.4766], ["Ga", 0.6667, 0.3333, 0.4766], ["Ga", 0.8333, 0.6667, 0.4766], ["Ga", 0.8333, 0.1667, 0.4766], ["N", 0.1667, 0.6667, 0.4633], ["N", 0.3333, 1.0, 0.4633], ["N", 0.1667, 0.1667, 0.4633], ["N", 0.3333, 0.5, 0.4633], ["N", 0.5, 0.8333, 0.4633], ["N", 0.5, 0.3333, 0.4633], ["N", 0.6667, 0.6667, 0.4633], ["N", 0.8333, 1.0, 0.4633], ["N", 0.6667, 0.1667, 0.4633], ["N", 0.8333, 0.5, 0.4633], ["N", 0.0, 0.8333, 0.4633], ["N", 1.0, 0.3333, 0.4633], ["Ga", 0.1667, 0.6667, 0.4225], ["Ga", 0.3333, 1.0, 0.4225], ["Ga", 0.1667, 0.1667, 0.4225], ["Ga", 0.3333, 0.5, 0.4225], ["Ga", 0.5, 0.8333, 0.4225], ["Ga", 0.5, 0.3333, 0.4225], ["Ga", 0.6667, 0.6667, 0.4225], ["Ga", 0.8333, 1.0, 0.4225], ["Ga", 0.6667, 0.1667, 0.4225], ["Ga", 0.8333, 0.5, 0.4225], ["Ga", 0.0, 0.8333, 0.4225], ["Ga", 1.0, 0.3333, 0.4225], ["N", 0.0, 0.5, 0.4091], ["N", 0.1667, 0.8333, 0.4091], ["N", 0.0, 0.0, 0.4091], ["N", 0.1667, 0.3333, 0.4091], ["N", 0.3333, 0.6667, 0.4091], ["N", 0.3333, 0.1667, 0.4091], ["N", 0.5, 0.5, 0.4091], ["N", 0.6667, 0.8333, 0.4091], ["N", 0.5, 0.0, 0.4091], ["N", 0.6667, 0.3333, 0.4091], ["N", 0.8333, 0.6667, 0.4091], ["N", 0.8333, 0.1667, 0.4091], ["Ga", 0.0, 0.5, 0.3683], ["Ga", 0.1667, 0.8333, 0.3683], ["Ga", 0.0, 0.0, 0.3683], ["Ga", 0.1667, 0.3333, 0.3683], ["Ga", 0.3333, 0.6667, 0.3683], ["Ga", 0.3333, 0.1667, 0.3683], ["Ga", 0.5, 0.5, 0.3683], ["Ga", 0.6667, 0.8333, 0.3683], ["Ga", 0.5, 0.0, 0.3683], ["Ga", 0.6667, 0.3333, 0.3683], ["Ga", 0.8333, 0.6667, 0.3683], ["Ga", 0.8333, 0.1667, 0.3683], ["N", 0.1667, 0.6667, 0.355], ["N", 0.3333, 1.0, 0.355], ["N", 0.1667, 0.1667, 0.355], ["N", 0.3333, 0.5, 0.355], ["N", 0.5, 0.8333, 0.355], ["N", 0.5, 0.3333, 0.355], ["N", 0.6667, 0.6667, 0.355], ["N", 0.8333, 1.0, 0.355], ["N", 0.6667, 0.1667, 0.355], ["N", 0.8333, 0.5, 0.355], ["N", 0.0, 0.8333, 0.355], ["N", 1.0, 0.3333, 0.355], ["H", 0.3333, 1.0, 0.3337], ["H", 0.1667, 0.1667, 0.3337], ["H", 0.3333, 0.5, 0.3337], ["H", 0.5, 0.8333, 0.3337], ["H", 0.6667, 0.6667, 0.3337], ["H", 0.6667, 0.1667, 0.3337], ["H", 0.8333, 0.5, 0.3337], ["H", 0.0, 0.8333, 0.3337], ["H", 1.0, 0.3333, 0.3337], ["Ga", 0.0025, 0.4952, 0.0023], ["Ga", 0.1698, 0.8352, 0.002], ["Ga", 0.9973, 0.9938, 0.9999], ["Ga", 0.1726, 0.3317, 0.0005], ["Ga", 0.3379, 0.6678, 0.0066], ["Ga", 0.3281, 0.1606, 0.9993], ["Ga", 0.5086, 0.5044, 0.996], ["Ga", 0.6705, 0.8288, 0.9973], ["Ga", 0.4963, 0.0007, 0.9969], ["Ga", 0.6652, 0.3302, 0.0054], ["Ga", 0.8416, 0.6691, 0.9988], ["Ga", 0.8413, 0.1731, 0.9976], ["N", 0.1683, 0.6642, 0.0145], ["N", 0.3339, 0.0004, 0.0143], ["N", 0.1629, 0.1613, 0.014], ["N", 0.3423, 0.5023, 0.0131], ["N", 0.5048, 0.837, 0.0121], ["N", 0.4975, 0.3319, 0.0117], ["N", 0.674, 0.6651, 0.0128], ["N", 0.8305, 0.0017, 0.0117], ["N", 0.6701, 0.165, 0.0121], ["N", 0.8344, 0.4961, 0.0137], ["N", 0.0026, 0.8314, 0.0147], ["N", 0.0071, 0.3332, 0.0141], ["Ga", 0.1661, 0.6668, 0.0554], ["Ga", 0.3338, 0.0005, 0.0542], ["Ga", 0.1655, 0.1649, 0.0541], ["Ga", 0.3349, 0.4989, 0.0544], ["Ga", 0.5032, 0.8363, 0.0538], ["Ga", 0.4979, 0.3334, 0.0538], ["Ga", 0.6678, 0.6665, 0.0532], ["Ga", 0.8328, 0.0002, 0.0529], ["Ga", 0.6674, 0.1648, 0.0538], ["Ga", 0.834, 0.5011, 0.0548], ["Ga", 0.9999, 0.8333, 0.0545], ["Ga", 0.0007, 0.3324, 0.0544], ["N", 0.0, 0.5, 0.0675], ["N", 0.1667, 0.8333, 0.0675], ["N", 0.0, 0.0, 0.0675], ["N", 0.1667, 0.3333, 0.0675], ["N", 0.3333, 0.6667, 0.0675], ["N", 0.3333, 0.1667, 0.0675], ["N", 0.5, 0.5, 0.0675], ["N", 0.6667, 0.8333, 0.0675], ["N", 0.5, 0.0, 0.0675], ["N", 0.6667, 0.3333, 0.0675], ["N", 0.8333, 0.6667, 0.0675], ["N", 0.8333, 0.1667, 0.0675], ["Ga", 0.0, 0.5, 0.1083], ["Ga", 0.1667, 0.8333, 0.1083], ["Ga", 0.0, 0.0, 0.1083], ["Ga", 0.1667, 0.3333, 0.1083], ["Ga", 0.3333, 0.6667, 0.1083], ["Ga", 0.3333, 0.1667, 0.1083], ["Ga", 0.5, 0.5, 0.1083], ["Ga", 0.6667, 0.8333, 0.1083], ["Ga", 0.5, 0.0, 0.1083], ["Ga", 0.6667, 0.3333, 0.1083], ["Ga", 0.8333, 0.6667, 0.1083], ["Ga", 0.8333, 0.1667, 0.1083], ["N", 0.1667, 0.6667, 0.1216], ["N", 0.3333, 1.0, 0.1216], ["N", 0.1667, 0.1667, 0.1216], ["N", 0.3333, 0.5, 0.1216], ["N", 0.5, 0.8333, 0.1216], ["N", 0.5, 0.3333, 0.1216], ["N", 0.6667, 0.6667, 0.1216], ["N", 0.8333, 1.0, 0.1216], ["N", 0.6667, 0.1667, 0.1216], ["N", 0.8333, 0.5, 0.1216], ["N", 0.0, 0.8333, 0.1216], ["N", 1.0, 0.3333, 0.1216], ["Ga", 0.1667, 0.6667, 0.1624], ["Ga", 0.3333, 1.0, 0.1624], ["Ga", 0.1667, 0.1667, 0.1624], ["Ga", 0.3333, 0.5, 0.1624], ["Ga", 0.5, 0.8333, 0.1624], ["Ga", 0.5, 0.3333, 0.1624], ["Ga", 0.6667, 0.6667, 0.1624], ["Ga", 0.8333, 1.0, 0.1624], ["Ga", 0.6667, 0.1667, 0.1624], ["Ga", 0.8333, 0.5, 0.1624], ["Ga", 0.0, 0.8333, 0.1624], ["Ga", 1.0, 0.3333, 0.1624], ["N", 0.0, 0.5, 0.1758], ["N", 0.1667, 0.8333, 0.1758], ["N", 0.0, 0.0, 0.1758], ["N", 0.1667, 0.3333, 0.1758], ["N", 0.3333, 0.6667, 0.1758], ["N", 0.3333, 0.1667, 0.1758], ["N", 0.5, 0.5, 0.1758], ["N", 0.6667, 0.8333, 0.1758], ["N", 0.5, 0.0, 0.1758], ["N", 0.6667, 0.3333, 0.1758], ["N", 0.8333, 0.6667, 0.1758], ["N", 0.8333, 0.1667, 0.1758], ["Ga", 0.0, 0.5, 0.2166], ["Ga", 0.1667, 0.8333, 0.2166], ["Ga", 0.0, 0.0, 0.2166], ["Ga", 0.1667, 0.3333, 0.2166], ["Ga", 0.3333, 0.6667, 0.2166], ["Ga", 0.3333, 0.1667, 0.2166], ["Ga", 0.5, 0.5, 0.2166], ["Ga", 0.6667, 0.8333, 0.2166], ["Ga", 0.5, 0.0, 0.2166], ["Ga", 0.6667, 0.3333, 0.2166], ["Ga", 0.8333, 0.6667, 0.2166], ["Ga", 0.8333, 0.1667, 0.2166], ["N", 0.1667, 0.6667, 0.2299], ["N", 0.3333, 1.0, 0.2299], ["N", 0.1667, 0.1667, 0.2299], ["N", 0.3333, 0.5, 0.2299], ["N", 0.5, 0.8333, 0.2299], ["N", 0.5, 0.3333, 0.2299], ["N", 0.6667, 0.6667, 0.2299], ["N", 0.8333, 1.0, 0.2299], ["N", 0.6667, 0.1667, 0.2299], ["N", 0.8333, 0.5, 0.2299], ["N", 0.0, 0.8333, 0.2299], ["N", 1.0, 0.3333, 0.2299], ["H", 0.3333, 1.0, 0.2512], ["H", 0.1667, 0.1667, 0.2512], ["H", 0.3333, 0.5, 0.2512], ["H", 0.5, 0.8333, 0.2512], ["H", 0.6667, 0.6667, 0.2512], ["H", 0.6667, 0.1667, 0.2512], ["H", 0.8333, 0.5, 0.2512], ["H", 0.0, 0.8333, 0.2512], ["H", 1.0, 0.3333, 0.2512], ["O", 0.0246, 0.4179, 0.7488], ["O", 0.8984, 0.5704, 0.7559], ["O", 0.248, 0.0037, 0.9066], ["Si", 0.6286, 0.6904, 0.7254], ["O", 0.2088, 0.9568, 0.8505], ["Si", 0.7525, 0.0439, 0.9042], ["O", 0.6412, 0.6347, 0.8142], ["O", 0.8881, 0.2384, 0.9616], ["O", 0.7432, 0.6397, 0.7252], ["O", 0.4967, 0.473, 0.8825], ["Si", 0.1279, 0.4393, 0.8877], ["O", 0.5119, 0.5793, 0.7015], ["O", 0.9982, 0.1764, 0.7408], ["O", 0.2705, 0.9935, 0.7936], ["O", 0.0725, 0.3888, 0.9198], ["O", 0.8498, 0.0763, 0.7872], ["O", 0.6369, 0.7737, 0.9616], ["Zn", 0.3296, 0.9983, 0.9395], ["O", 0.5259, 0.1308, 0.727], ["Si", 0.048, 0.4635, 0.6838], ["Si", 0.002, 0.1345, 0.7737], ["Zn", 0.3098, 0.8506, 0.7907], ["Si", 0.7977, 0.0423, 0.8195], ["Si", 0.7148, 0.9158, 0.6805], ["O", 0.9444, 0.1453, 0.6394], ["O", 0.3315, 0.3076, 0.919], ["O", 0.4501, 0.9821, 0.8545], ["O", 0.2552, 0.3932, 0.7437], ["Si", 0.4963, 0.4408, 0.6847], ["Si", 0.6149, 0.0699, 0.8581], ["O", 0.14, 0.125, 0.6619], ["O", 0.1587, 0.6923, 0.7484], ["O", 0.4774, 0.3217, 0.7061], ["O", 0.4029, 0.4879, 0.79], ["O", 0.3498, 0.1934, 0.6262], ["Si", 0.6848, 0.2585, 0.9067], ["O", 0.167, 0.8028, 0.9643], ["O", 0.9004, 0.1501, 0.8894], ["O", 0.6199, 0.2293, 0.6769], ["O", 0.5104, 0.6818, 0.8574], ["O", 0.8526, 0.9154, 0.6685], ["Si", 0.9842, 0.0275, 0.6485], ["O", 0.4922, 0.9765, 0.6249], ["O", 0.5433, 0.5098, 0.9587], ["O", 0.6525, 0.969, 0.8774], ["O", 0.9535, 0.8701, 0.91], ["O", 0.7611, 0.1925, 0.6236], ["Si", 0.6584, 0.5057, 0.6328], ["Si", 0.6074, 0.6513, 0.9394], ["O", 0.109, 0.377, 0.7], ["O", 0.5292, 0.5191, 0.6206], ["O", 0.5657, 0.3008, 0.9116], ["O", 0.3998, 0.8933, 0.7537], ["O", 0.122, 0.3249, 0.8662], ["Si", 0.451, 0.5919, 0.886], ["O", 0.0033, 0.5461, 0.7055], ["O", 0.3164, 0.8784, 0.7074], ["O", 0.2829, 0.1394, 0.9621], ["Si", 0.6565, 0.7361, 0.841], ["O", 0.2905, 0.5513, 0.8882], ["O", 0.6452, 0.8489, 0.6192], ["Si", 0.5696, 0.5779, 0.7841], ["Si", 0.286, 0.864, 0.8498], ["O", 0.3576, 0.7005, 0.6248], ["Si", 0.5902, 0.2661, 0.7068], ["O", 0.4769, 0.0254, 0.9614], ["O", 0.7681, 0.76, 0.8655], ["O", 0.3244, 0.236, 0.7738], ["O", 0.8278, 0.3783, 0.9223], ["Si", 0.3752, 0.0015, 0.7315], ["O", 0.8865, 0.6467, 0.9633], ["O", 0.6371, 0.4964, 0.6664], ["O", 0.1224, 0.2795, 0.789], ["Si", 0.2245, 0.0667, 0.7719], ["Si", 0.8418, 0.1951, 0.6521], ["Si", 0.8369, 0.7329, 0.8933], ["Si", 0.0146, 0.1599, 0.8669], ["O", 0.271, 0.7655, 0.8241], ["O", 0.5851, 0.6854, 0.7579], ["O", 0.9416, 0.9229, 0.9651], ["O", 0.8073, 0.6307, 0.6228], ["O", 0.6982, 0.1046, 0.8284], ["O", 0.253, 0.0308, 0.7399], ["Zn", 0.5652, 0.1761, 0.6403], ["Si", 0.9426, 0.9701, 0.9334], ["O", 0.3712, 0.2092, 0.8713], ["O", 0.7467, 0.0745, 0.6756], ["O", 0.2191, 0.3426, 0.9643], ["O", 0.7935, 0.9606, 0.9259], ["O", 0.3464, 0.6574, 0.7204], ["O", 0.717, 0.3864, 0.7252], ["Si", 0.0569, 0.6517, 0.8864], ["O", 0.2118, 0.762, 0.8763], ["O", 0.6761, 0.2227, 0.8733], ["O", 0.6817, 0.8431, 0.7112], ["O", 0.6356, 0.4877, 0.7701], ["Si", 0.0978, 0.34, 0.7331], ["O", 0.9398, 0.1046, 0.8372], ["Si", 0.0156, 0.553, 0.7398], ["O", 0.3561, 0.3821, 0.6664], ["Si", 0.2264, 0.2296, 0.9442], ["O", 0.0326, 0.5017, 0.8762], ["O", 0.5081, 0.6655, 0.9161], ["O", 0.7035, 0.877, 0.8237], ["Si", 0.2634, 0.2557, 0.6436], ["O", 0.0957, 0.0801, 0.8745], ["O", 0.7261, 0.6504, 0.9184], ["Si", 0.0304, 0.6674, 0.9516], ["Si", 0.1862, 0.6506, 0.6335], ["O", 0.0634, 0.6621, 0.92], ["O", 0.0771, 0.5101, 0.6183], ["O", 0.9191, 0.6611, 0.879], ["Si", 0.7427, 0.5171, 0.7445], ["O", 0.206, 0.3284, 0.6226], ["O", 0.1849, 0.5931, 0.6661], ["O", 0.5455, 0.8212, 0.6664], ["O", 0.9212, 0.3519, 0.6651], ["Si", 0.2788, 0.3523, 0.7753], ["Si", 0.3039, 0.7635, 0.7311], ["Si", 0.9483, 0.3677, 0.9403], ["O", 0.6463, 0.3578, 0.6214], ["O", 0.6773, 0.1186, 0.9201], ["Si", 0.5134, 0.8441, 0.6332], ["O", 0.9964, 0.9529, 0.6212], ["Si", 0.4444, 0.3208, 0.896], ["Si", 0.23, 0.0574, 0.8769], ["O", 0.0737, 0.1266, 0.9313], ["Zn", 0.3834, 0.6414, 0.6834], ["O", 0.0599, 0.026, 0.7738], ["O", 0.0202, 0.5119, 0.9624], ["O", 0.1718, 0.7829, 0.6252]]}, "structure_after_r2scan": {"lattice_angstrom": [[9.567, 5.524, 0.0], [-9.567, 5.524, 0.0], [0.0, 0.0, 47.968]], "sites_fractional": [["Ga", 0.0057, 0.4998, 0.5838], ["Ga", 0.1648, 0.8311, 0.5866], ["Ga", 0.9964, 0.0003, 0.5851], ["Ga", 0.1675, 0.33, 0.5859], ["Ga", 0.335, 0.6689, 0.5814], ["Ga", 0.3341, 0.1712, 0.5861], ["Ga", 0.5016, 0.5035, 0.5836], ["Ga", 0.6688, 0.8364, 0.5832], ["Ga", 0.4988, 0.0023, 0.5843], ["Ga", 0.6671, 0.3378, 0.5852], ["Ga", 0.8329, 0.6667, 0.5863], ["Ga", 0.8289, 0.1697, 0.5873], ["N", 0.1696, 0.6706, 0.5701], ["N", 0.3306, 0.001, 0.5733], ["N", 0.1663, 0.1633, 0.5715], ["N", 0.3322, 0.5006, 0.5718], ["N", 0.4991, 0.8368, 0.5704], ["N", 0.499, 0.334, 0.5709], ["N", 0.67, 0.6712, 0.5707], ["N", 0.8323, 0.0064, 0.5716], ["N", 0.6637, 0.1692, 0.5721], ["N", 0.8376, 0.5006, 0.5721], ["N", 0.9998, 0.8327, 0.5729], ["N", 0.0001, 0.3291, 0.5723], ["Ga", 0.1667, 0.6676, 0.5301], ["Ga", 0.3324, 0.0002, 0.5316], ["Ga", 0.1668, 0.1659, 0.5311], ["Ga", 0.3329, 0.4992, 0.5307], ["Ga", 0.5003, 0.8343, 0.53], ["Ga", 0.4996, 0.3327, 0.5308], ["Ga", 0.6678, 0.6674, 0.5306], ["Ga", 0.8336, 0.0018, 0.5311], ["Ga", 0.6669, 0.1674, 0.5312], ["Ga", 0.8338, 0.5002, 0.5312], ["Ga", 0.9998, 0.8329, 0.5317], ["Ga", 0.9998, 0.3318, 0.5314], ["N", 0.0, 0.5, 0.5174], ["N", 0.1667, 0.8333, 0.5174], ["N", 0.0, 0.0, 0.5174], ["N", 0.1667, 0.3333, 0.5174], ["N", 0.3333, 0.6667, 0.5174], ["N", 0.3333, 0.1667, 0.5174], ["N", 0.5, 0.5, 0.5174], ["N", 0.6667, 0.8333, 0.5174], ["N", 0.5, 0.0, 0.5174], ["N", 0.6667, 0.3333, 0.5174], ["N", 0.8333, 0.6667, 0.5174], ["N", 0.8333, 0.1667, 0.5174], ["Ga", 0.0, 0.5, 0.4766], ["Ga", 0.1667, 0.8333, 0.4766], ["Ga", 0.0, 0.0, 0.4766], ["Ga", 0.1667, 0.3333, 0.4766], ["Ga", 0.3333, 0.6667, 0.4766], ["Ga", 0.3333, 0.1667, 0.4766], ["Ga", 0.5, 0.5, 0.4766], ["Ga", 0.6667, 0.8333, 0.4766], ["Ga", 0.5, 0.0, 0.4766], ["Ga", 0.6667, 0.3333, 0.4766], ["Ga", 0.8333, 0.6667, 0.4766], ["Ga", 0.8333, 0.1667, 0.4766], ["N", 0.1667, 0.6667, 0.4633], ["N", 0.3333, 1.0, 0.4633], ["N", 0.1667, 0.1667, 0.4633], ["N", 0.3333, 0.5, 0.4633], ["N", 0.5, 0.8333, 0.4633], ["N", 0.5, 0.3333, 0.4633], ["N", 0.6667, 0.6667, 0.4633], ["N", 0.8333, 1.0, 0.4633], ["N", 0.6667, 0.1667, 0.4633], ["N", 0.8333, 0.5, 0.4633], ["N", 0.0, 0.8333, 0.4633], ["N", 1.0, 0.3333, 0.4633], ["Ga", 0.1667, 0.6667, 0.4225], ["Ga", 0.3333, 1.0, 0.4225], ["Ga", 0.1667, 0.1667, 0.4225], ["Ga", 0.3333, 0.5, 0.4225], ["Ga", 0.5, 0.8333, 0.4225], ["Ga", 0.5, 0.3333, 0.4225], ["Ga", 0.6667, 0.6667, 0.4225], ["Ga", 0.8333, 1.0, 0.4225], ["Ga", 0.6667, 0.1667, 0.4225], ["Ga", 0.8333, 0.5, 0.4225], ["Ga", 0.0, 0.8333, 0.4225], ["Ga", 1.0, 0.3333, 0.4225], ["N", 0.0, 0.5, 0.4091], ["N", 0.1667, 0.8333, 0.4091], ["N", 0.0, 0.0, 0.4091], ["N", 0.1667, 0.3333, 0.4091], ["N", 0.3333, 0.6667, 0.4091], ["N", 0.3333, 0.1667, 0.4091], ["N", 0.5, 0.5, 0.4091], ["N", 0.6667, 0.8333, 0.4091], ["N", 0.5, 0.0, 0.4091], ["N", 0.6667, 0.3333, 0.4091], ["N", 0.8333, 0.6667, 0.4091], ["N", 0.8333, 0.1667, 0.4091], ["Ga", 0.0, 0.5, 0.3683], ["Ga", 0.1667, 0.8333, 0.3683], ["Ga", 0.0, 0.0, 0.3683], ["Ga", 0.1667, 0.3333, 0.3683], ["Ga", 0.3333, 0.6667, 0.3683], ["Ga", 0.3333, 0.1667, 0.3683], ["Ga", 0.5, 0.5, 0.3683], ["Ga", 0.6667, 0.8333, 0.3683], ["Ga", 0.5, 0.0, 0.3683], ["Ga", 0.6667, 0.3333, 0.3683], ["Ga", 0.8333, 0.6667, 0.3683], ["Ga", 0.8333, 0.1667, 0.3683], ["N", 0.1667, 0.6667, 0.355], ["N", 0.3333, 1.0, 0.355], ["N", 0.1667, 0.1667, 0.355], ["N", 0.3333, 0.5, 0.355], ["N", 0.5, 0.8333, 0.355], ["N", 0.5, 0.3333, 0.355], ["N", 0.6667, 0.6667, 0.355], ["N", 0.8333, 1.0, 0.355], ["N", 0.6667, 0.1667, 0.355], ["N", 0.8333, 0.5, 0.355], ["N", 0.0, 0.8333, 0.355], ["N", 1.0, 0.3333, 0.355], ["H", 0.3333, 1.0, 0.3337], ["H", 0.1667, 0.1667, 0.3337], ["H", 0.3333, 0.5, 0.3337], ["H", 0.5, 0.8333, 0.3337], ["H", 0.6667, 0.6667, 0.3337], ["H", 0.6667, 0.1667, 0.3337], ["H", 0.8333, 0.5, 0.3337], ["H", 0.0, 0.8333, 0.3337], ["H", 1.0, 0.3333, 0.3337], ["Ga", 0.0008, 0.4957, 0.0021], ["Ga", 0.1675, 0.8352, 0.0016], ["Ga", 0.9951, 0.9937, 0.9995], ["Ga", 0.1703, 0.3318, 0.0008], ["Ga", 0.3365, 0.6681, 0.0058], ["Ga", 0.3256, 0.1605, 0.9988], ["Ga", 0.5067, 0.5048, 0.9961], ["Ga", 0.6682, 0.8291, 0.9973], ["Ga", 0.4933, 0.0017, 0.9965], ["Ga", 0.6636, 0.3305, 0.0049], ["Ga", 0.8389, 0.669, 0.9991], ["Ga", 0.839, 0.1739, 0.9978], ["N", 0.167, 0.6646, 0.0143], ["N", 0.3309, 0.0005, 0.0142], ["N", 0.161, 0.1613, 0.0139], ["N", 0.3405, 0.5025, 0.0131], ["N", 0.5027, 0.838, 0.012], ["N", 0.4957, 0.3319, 0.0116], ["N", 0.6719, 0.6654, 0.013], ["N", 0.8291, 0.0021, 0.0116], ["N", 0.6673, 0.1648, 0.0121], ["N", 0.833, 0.4963, 0.0138], ["N", 0.0007, 0.832, 0.0146], ["N", 0.0052, 0.334, 0.0142], ["Ga", 0.1661, 0.6669, 0.0551], ["Ga", 0.3333, 0.0006, 0.054], ["Ga", 0.1652, 0.1647, 0.0539], ["Ga", 0.3347, 0.4991, 0.0542], ["Ga", 0.5027, 0.8364, 0.0536], ["Ga", 0.4976, 0.3333, 0.0536], ["Ga", 0.6676, 0.6666, 0.0532], ["Ga", 0.8327, 0.0003, 0.0528], ["Ga", 0.6669, 0.1647, 0.0536], ["Ga", 0.8337, 0.501, 0.0546], ["Ga", 0.9998, 0.8335, 0.0543], ["Ga", 0.0005, 0.3326, 0.0543], ["N", 0.0, 0.5, 0.0675], ["N", 0.1667, 0.8333, 0.0675], ["N", 0.0, 0.0, 0.0675], ["N", 0.1667, 0.3333, 0.0675], ["N", 0.3333, 0.6667, 0.0675], ["N", 0.3333, 0.1667, 0.0675], ["N", 0.5, 0.5, 0.0675], ["N", 0.6667, 0.8333, 0.0675], ["N", 0.5, 0.0, 0.0675], ["N", 0.6667, 0.3333, 0.0675], ["N", 0.8333, 0.6667, 0.0675], ["N", 0.8333, 0.1667, 0.0675], ["Ga", 0.0, 0.5, 0.1083], ["Ga", 0.1667, 0.8333, 0.1083], ["Ga", 0.0, 0.0, 0.1083], ["Ga", 0.1667, 0.3333, 0.1083], ["Ga", 0.3333, 0.6667, 0.1083], ["Ga", 0.3333, 0.1667, 0.1083], ["Ga", 0.5, 0.5, 0.1083], ["Ga", 0.6667, 0.8333, 0.1083], ["Ga", 0.5, 0.0, 0.1083], ["Ga", 0.6667, 0.3333, 0.1083], ["Ga", 0.8333, 0.6667, 0.1083], ["Ga", 0.8333, 0.1667, 0.1083], ["N", 0.1667, 0.6667, 0.1216], ["N", 0.3333, 1.0, 0.1216], ["N", 0.1667, 0.1667, 0.1216], ["N", 0.3333, 0.5, 0.1216], ["N", 0.5, 0.8333, 0.1216], ["N", 0.5, 0.3333, 0.1216], ["N", 0.6667, 0.6667, 0.1216], ["N", 0.8333, 1.0, 0.1216], ["N", 0.6667, 0.1667, 0.1216], ["N", 0.8333, 0.5, 0.1216], ["N", 0.0, 0.8333, 0.1216], ["N", 1.0, 0.3333, 0.1216], ["Ga", 0.1667, 0.6667, 0.1624], ["Ga", 0.3333, 1.0, 0.1624], ["Ga", 0.1667, 0.1667, 0.1624], ["Ga", 0.3333, 0.5, 0.1624], ["Ga", 0.5, 0.8333, 0.1624], ["Ga", 0.5, 0.3333, 0.1624], ["Ga", 0.6667, 0.6667, 0.1624], ["Ga", 0.8333, 1.0, 0.1624], ["Ga", 0.6667, 0.1667, 0.1624], ["Ga", 0.8333, 0.5, 0.1624], ["Ga", 0.0, 0.8333, 0.1624], ["Ga", 1.0, 0.3333, 0.1624], ["N", 0.0, 0.5, 0.1758], ["N", 0.1667, 0.8333, 0.1758], ["N", 0.0, 0.0, 0.1758], ["N", 0.1667, 0.3333, 0.1758], ["N", 0.3333, 0.6667, 0.1758], ["N", 0.3333, 0.1667, 0.1758], ["N", 0.5, 0.5, 0.1758], ["N", 0.6667, 0.8333, 0.1758], ["N", 0.5, 0.0, 0.1758], ["N", 0.6667, 0.3333, 0.1758], ["N", 0.8333, 0.6667, 0.1758], ["N", 0.8333, 0.1667, 0.1758], ["Ga", 0.0, 0.5, 0.2166], ["Ga", 0.1667, 0.8333, 0.2166], ["Ga", 0.0, 0.0, 0.2166], ["Ga", 0.1667, 0.3333, 0.2166], ["Ga", 0.3333, 0.6667, 0.2166], ["Ga", 0.3333, 0.1667, 0.2166], ["Ga", 0.5, 0.5, 0.2166], ["Ga", 0.6667, 0.8333, 0.2166], ["Ga", 0.5, 0.0, 0.2166], ["Ga", 0.6667, 0.3333, 0.2166], ["Ga", 0.8333, 0.6667, 0.2166], ["Ga", 0.8333, 0.1667, 0.2166], ["N", 0.1667, 0.6667, 0.2299], ["N", 0.3333, 1.0, 0.2299], ["N", 0.1667, 0.1667, 0.2299], ["N", 0.3333, 0.5, 0.2299], ["N", 0.5, 0.8333, 0.2299], ["N", 0.5, 0.3333, 0.2299], ["N", 0.6667, 0.6667, 0.2299], ["N", 0.8333, 1.0, 0.2299], ["N", 0.6667, 0.1667, 0.2299], ["N", 0.8333, 0.5, 0.2299], ["N", 0.0, 0.8333, 0.2299], ["N", 1.0, 0.3333, 0.2299], ["H", 0.3333, 1.0, 0.2512], ["H", 0.1667, 0.1667, 0.2512], ["H", 0.3333, 0.5, 0.2512], ["H", 0.5, 0.8333, 0.2512], ["H", 0.6667, 0.6667, 0.2512], ["H", 0.6667, 0.1667, 0.2512], ["H", 0.8333, 0.5, 0.2512], ["H", 0.0, 0.8333, 0.2512], ["H", 1.0, 0.3333, 0.2512], ["O", 0.0328, 0.4538, 0.7504], ["O", 0.8884, 0.5928, 0.7555], ["O", 0.2331, 0.0063, 0.9063], ["Si", 0.6059, 0.6953, 0.7254], ["O", 0.2012, 0.9613, 0.85], ["Si", 0.7439, 0.0471, 0.905], ["O", 0.6157, 0.6298, 0.8137], ["O", 0.879, 0.2413, 0.9619], ["O", 0.7208, 0.645, 0.7242], ["O", 0.4861, 0.4761, 0.8827], ["Si", 0.1151, 0.4389, 0.8873], ["O", 0.4927, 0.5921, 0.6994], ["O", 0.9548, 0.2024, 0.7392], ["O", 0.1372, 0.9239, 0.7899], ["O", 0.061, 0.3882, 0.9195], ["O", 0.8151, 0.0843, 0.7869], ["O", 0.6273, 0.7726, 0.9618], ["Zn", 0.3207, 0.0023, 0.9385], ["O", 0.5095, 0.158, 0.7327], ["Si", 0.0377, 0.4871, 0.685], ["Si", 0.9604, 0.1454, 0.7706], ["Zn", 0.2453, 0.8441, 0.7924], ["Si", 0.7741, 0.0421, 0.8194], ["Si", 0.7026, 0.9318, 0.6825], ["O", 0.9759, 0.1873, 0.656], ["O", 0.3221, 0.3109, 0.9192], ["O", 0.4367, 0.9896, 0.861], ["O", 0.2311, 0.3751, 0.7437], ["Si", 0.4862, 0.4511, 0.6851], ["Si", 0.602, 0.0711, 0.8603], ["O", 0.1407, 0.1004, 0.6608], ["O", 0.1535, 0.7189, 0.7507], ["O", 0.477, 0.3547, 0.7108], ["O", 0.3805, 0.4693, 0.7893], ["O", 0.3503, 0.1816, 0.6259], ["Si", 0.6756, 0.262, 0.9074], ["O", 0.1593, 0.8029, 0.964], ["O", 0.891, 0.151, 0.8899], ["O", 0.5735, 0.221, 0.6798], ["O", 0.4965, 0.6848, 0.8577], ["O", 0.839, 0.9275, 0.6709], ["Si", 0.9767, 0.0416, 0.6524], ["O", 0.4947, 0.9892, 0.6249], ["O", 0.5336, 0.5096, 0.9587], ["O", 0.6434, 0.9702, 0.8785], ["O", 0.9378, 0.8708, 0.9089], ["O", 0.7922, 0.1973, 0.6239], ["Si", 0.6547, 0.5048, 0.634], ["Si", 0.5964, 0.6508, 0.9393], ["O", 0.1058, 0.4073, 0.7011], ["O", 0.5239, 0.5123, 0.6208], ["O", 0.5541, 0.3017, 0.9118], ["O", 0.385, 0.9199, 0.7587], ["O", 0.1081, 0.3255, 0.8654], ["Si", 0.4388, 0.5941, 0.8862], ["O", 0.0026, 0.5769, 0.7067], ["O", 0.3236, 0.9003, 0.7106], ["O", 0.2729, 0.1399, 0.962], ["Si", 0.6395, 0.7344, 0.8403], ["O", 0.2776, 0.5508, 0.8884], ["O", 0.6358, 0.8478, 0.62], ["Si", 0.5464, 0.5703, 0.7835], ["Si", 0.2806, 0.8708, 0.8515], ["O", 0.3535, 0.7111, 0.6252], ["Si", 0.5738, 0.2806, 0.7096], ["O", 0.4665, 0.0314, 0.9616], ["O", 0.7523, 0.7563, 0.8646], ["O", 0.2713, 0.2034, 0.7791], ["O", 0.8179, 0.3816, 0.923], ["Si", 0.3625, 0.0213, 0.7349], ["O", 0.8782, 0.647, 0.9633], ["O", 0.6292, 0.5028, 0.6674], ["O", 0.088, 0.2786, 0.7876], ["Si", 0.1578, 0.0427, 0.7696], ["Si", 0.8471, 0.2148, 0.6555], ["Si", 0.8218, 0.732, 0.8925], ["Si", 0.9993, 0.1605, 0.866], ["O", 0.287, 0.7902, 0.8246], ["O", 0.5593, 0.6795, 0.7579], ["O", 0.9366, 0.9239, 0.9648], ["O", 0.8033, 0.6302, 0.6235], ["O", 0.6709, 0.0976, 0.8295], ["O", 0.2277, 0.0357, 0.7396], ["Zn", 0.5164, 0.1734, 0.6433], ["Si", 0.933, 0.9708, 0.9331], ["O", 0.3583, 0.2129, 0.8714], ["O", 0.7322, 0.0896, 0.6767], ["O", 0.2057, 0.3409, 0.9643], ["O", 0.7841, 0.9652, 0.9272], ["O", 0.3491, 0.6818, 0.7258], ["O", 0.7165, 0.4006, 0.7243], ["Si", 0.0415, 0.6498, 0.8861], ["O", 0.1956, 0.7607, 0.8761], ["O", 0.6717, 0.2279, 0.8742], ["O", 0.6625, 0.8526, 0.7127], ["O", 0.6214, 0.4892, 0.7692], ["Si", 0.0838, 0.3592, 0.7337], ["O", 0.918, 0.1077, 0.8367], ["Si", 0.0118, 0.5809, 0.7409], ["O", 0.3493, 0.363, 0.6662], ["Si", 0.216, 0.2299, 0.9441], ["O", 0.0184, 0.5002, 0.876], ["O", 0.4957, 0.6665, 0.9165], ["O", 0.6904, 0.8762, 0.8231], ["Si", 0.2586, 0.2394, 0.6437], ["O", 0.0812, 0.08, 0.8728], ["O", 0.7138, 0.6498, 0.9181], ["Si", 0.0219, 0.6676, 0.9514], ["Si", 0.1829, 0.6605, 0.6337], ["O", 0.0498, 0.6606, 0.9196], ["O", 0.0793, 0.5159, 0.619], ["O", 0.9041, 0.659, 0.8787], ["Si", 0.7311, 0.5284, 0.7437], ["O", 0.1993, 0.3062, 0.6219], ["O", 0.1778, 0.6139, 0.667], ["O", 0.5355, 0.8378, 0.6675], ["O", 0.904, 0.3741, 0.6675], ["Si", 0.2477, 0.335, 0.7761], ["Si", 0.3057, 0.7894, 0.7356], ["Si", 0.9394, 0.3694, 0.9404], ["O", 0.6461, 0.3555, 0.6236], ["O", 0.6684, 0.1224, 0.9208], ["Si", 0.5098, 0.8542, 0.6339], ["O", 0.9551, 0.9794, 0.6216], ["Si", 0.4337, 0.3236, 0.8961], ["Si", 0.2171, 0.0608, 0.8763], ["O", 0.0646, 0.1268, 0.9307], ["Zn", 0.369, 0.6709, 0.6874], ["O", 0.0064, 0.0305, 0.7648], ["O", 0.014, 0.5135, 0.9623], ["O", 0.1646, 0.7894, 0.6245]]}, "definitions": "The barrier for holes is the channel's valence edge less the insulator's, and that for electrons is the insulator's conduction edge less the channel's. By our own rule, the glass's valence edge passes over one filled level for every 20 anions, which in oxides usually puts it 0.2 to 0.7 eV under the highest, and with nitrogen can put it further. Its conduction edge passes over up to as many empty levels that are spread over fewer than ten atoms.", "run_times": ["r²SCAN and HSE06 on the channel's crystal (4 atoms): 11 s on 16 vCPUs (Intel Xeon).", "melt, quench and vibrations of the glass with PET-MAD, 6 runs (116 atoms): 1,247 to 2,965 s each on 4 vCPUs (AMD EPYC, Intel Xeon).", "r²SCAN relaxation of the glass in the DFT code, 6 runs (116 atoms): 167 to 259 s each on 16 vCPUs (AMD EPYC, Intel Xeon).", "levels of the glass in the DFT code, once with HSE06 and twice with dielectric-dependent PBE0, 6 runs (116 atoms): 216 to 389 s each on 16 vCPUs (AMD EPYC, Intel Xeon).", "melt and quench of the insulator on the channel with PET-MAD, 10 runs (299 atoms): 785 to 2,115 s each on 16 vCPUs (AMD EPYC, Intel Xeon).", "r²SCAN relaxation of the stack in the DFT code, 10 runs (389 atoms): 312 to 669 s each on 16 vCPUs (AMD EPYC, Intel Xeon)."]}